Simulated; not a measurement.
{"formula": "C13H14N2O4", "space_group": "P2_1", "property": "effective masses", "method": {"name": "r²SCAN+rVV10 without spin–orbit coupling or phonons, as the bare bands' conductivity masses, averaged over each edge's carriers at 300 K", "program": "The DFT code and BoltzTraP2 26.3.1"}, "notes": ["A carrier's mass is the harmonic mean over directions.", "The distance to the next band is the least at one k-point, among the states within 0.1 eV of the edge.", "Coordinates of k are in the reciprocal axes of the conventional cell.", "The remaining notes are on the crystal's structure and ground state.", "In a crystal of molecules, the gap in r²SCAN+rVV10 was typically 35 to 45% narrower than by G₀W₀ in our tests."], "values": {"electron_mass_mₑ": 8.9, "electron_masses_by_direction_mₑ": {"at 5° from the normal to the bc plane": 4.3, "along b": 14, "at 5° from c": 30}, "electron_density_of_states_mass_mₑ": 9.7, "effective_density_of_conduction_states_at_300_K_per_cm3": 7.5e+20, "conduction_bottom_at": "near k = (0.5, 0.25, −0.5)", "distance_to_the_next_conduction_band_eV": 0.0, "hole_mass_mₑ": 3.6, "hole_masses_by_direction_mₑ": {"along b": 1.6, "at 2° from a": 7.0, "at 2° from the normal to the ab plane": 18}, "hole_density_of_states_mass_mₑ": 3.7, "effective_density_of_valence_states_at_300_K_per_cm3": 1.8e+20, "valence_top_at": "zone-boundary point k = (0.5, 0, 0)", "distance_to_the_next_valence_band_eV": 0.12}, "structure": {"cell": {"a": 6.314, "b": 9.141, "c": 10.135, "beta": 103.3}, "sites": [["C", "2a", 0.0026, 0, 0.0506], ["C", "2a", 0.0229, 0.856, 0.6695], ["C", "2a", 0.0362, 0.8684, 0.1467], ["C", "2a", 0.0794, 0.1172, 0.6995], ["C", "2a", 0.1415, 0.6405, 0.3559], ["C", "2a", 0.1587, 0.9741, 0.7142], ["C", "2a", 0.1915, 0.8958, 0.2838], ["C", "2a", 0.1983, 0.3815, 0.3896], ["C", "2a", 0.2285, 0.4776, 0.0355], ["C", "2a", 0.2309, 0.2448, 0.7347], ["C", "2a", 0.2795, 0.5226, 0.4014], ["C", "2a", 0.3041, 0.6815, 0.7403], ["C", "2a", 0.3409, 0.3873, 0.9464], ["H", "2a", 0.0124, 0.0996, 0.1113], ["H", "2a", 0.1059, 0.7755, 0.1021], ["H", "2a", 0.1276, 1.004, -0.0073], ["H", "2a", 0.2293, 0.4152, 0.128], ["H", "2a", 0.2176, 0.314, 0.6447], ["H", "2a", 0.2771, 0.1756, 0.3916], ["H", "2a", 0.3185, 0.5788, 0.0654], ["H", "2a", 0.3288, 0.9562, 0.7613], ["H", "2a", 0.3241, 0.5647, 0.7286], ["H", "2a", 0.3388, 0.7123, 0.8474], ["H", "2a", 0.3623, 0.7968, 0.451], ["H", "2a", 0.3997, 0.2088, 0.7664], ["H", "2a", 0.4155, 0.7388, 0.6903], ["H", "2a", 0.4509, 0.5399, 0.4461], ["O", "2a", 0.0832, 0.7137, 0.6756], ["O", "2a", 0.2894, 0.0125, 0.3113], ["O", "2a", 0.3343, 0.2684, 0.4354], ["O", "2a", 0.4632, 0.8647, 0.0379], ["N", "2a", 0.185, 0.333, 0.8434], ["N", "2a", 0.2308, 0.7827, 0.3723]], "relaxed_in": "r²SCAN+rVV10", "starting_structure": "a measured one from the Crystallography Open Database"}, "ground_state": {"method": "r²SCAN+rVV10", "program": "dft", "energy_above_hull_meV_per_atom": 193, "magnetic_order": "none"}, "notes_on_the_results": {"on_the_method": {"known_error": "We have no test on crystals of molecules or on bands as narrow as its electrons' and holes', whose masses depend strongly on the functional, and whose real carriers often hop as small polarons."}}, "run_times": {"this_property": ["r²SCAN+rVV10 single point with band energies, 5 runs (66 atoms, 20 k-points): from 11 s (bands at 17 k-points) to 2.3 min (bands at 320 k-points) on 16 vCPUs, summing to 6.5 min.", "BoltzTraP2, band interpolation and Boltzmann transport (66 atoms, 6 bands, 256 irreducible k-points): 5 s on 4 vCPUs (AMD EPYC).", "Together these used 1.7 vCPU-hours."]}}